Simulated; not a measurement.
{"formula": "Y2PtGeSi", "space_group": "C2/m", "property": "magnetic ordering temperature, exchange couplings and magnons", "method": {"name": "r²SCAN linear response, with a classical Monte Carlo", "program": "The DFT code and UppASD 6.0.2"}, "notes": ["The spins are turned slightly, with all the electrons free to relax, and the energy is mapped on E = −Σ J e·e over pairs of unit vectors, so a positive J favours parallel spins.", "The Curie–Weiss temperature is much rougher than an ordering temperature, and can have the wrong sign where couplings compete.", "A coupling's neighbours are the number of such pairs that an atom of its first site has, on average.", "An element's sites are numbered as they come in the structure.", "The values leave out spin–orbit coupling."], "caution": "Some of these results are doubtful; see the notes after them.", "values": {"curie_temperature_K": 123, "mean_field_temperature_K": 174, "curie_weiss_temperature_K": 174, "model_keeps_the_order": true, "magnon_bandwidth_meV": 273, "mean_spins_with_what_they_induce_μB": {"Y2": 0.49}, "chief_couplings": [{"pair": "Y2–Y2", "distance_Å": 3.51, "neighbours": 1, "J_meV": 5.9}, {"pair": "Y2–Y2", "distance_Å": 3.77, "neighbours": 2, "J_meV": 11.3}, {"pair": "Y2–Y2", "distance_Å": 4.28, "neighbours": 2, "J_meV": 2.6}, {"pair": "Y2–Y2", "distance_Å": 5.54, "neighbours": 2, "J_meV": 0.9}, {"pair": "Y2–Y2", "distance_Å": 5.63, "neighbours": 4, "J_meV": 1.2}, {"pair": "Y2–Y2", "distance_Å": 7.59, "neighbours": 1, "J_meV": 1.1}, {"pair": "Y2–Y2", "distance_Å": 7.83, "neighbours": 1, "J_meV": 1.2}, {"pair": "Y2–Y2", "distance_Å": 7.83, "neighbours": 2, "J_meV": 0.2}]}, "structure": {"cell": {"a": 10.414, "b": 4.281, "c": 10.345, "beta": 118.06}, "sites": [["Y", "4i", 0.0125, 0, 0.3297], ["Y", "4i", 0.1894, 0, 0.1112], ["Pt", "4i", 0.264, 0, 0.6523], ["Ge", "4i", 0.4795, 0, 0.1155], ["Si", "4i", 0.3608, 0, 0.4424]], "relaxed_in": "r²SCAN", "starting_structure": "a calculated one from the Open Quantum Materials Database"}, "ground_state": {"method": "r²SCAN", "program": "dft", "energy_above_hull_meV_per_atom": 25, "magnetic_order": "ferromagnetic"}, "notes_on_the_results": {"notes": ["No d or f shell in it has a moment of over 0.25 μB, so the model takes the atoms with the largest moments for its spins. Such moments needn't act as rigid spins, so its temperatures may be far off.", "In this calculation it is a metal.", "All of one atom's couplings add up to: Y2 +45.0 meV. The model fades them out between 12 and 24 Å, and each sum is of the faded ones, though the chief couplings are given whole.", "In the model this order is stable against every small turn, so no spiral, canting or other order lies lower.", "Moments this small change their size as they turn, which the model leaves out, so the temperatures may be wrong by a factor of two or more.", "The magnons are from linear spin-wave theory without anisotropy, and the stiffness D of ħω = Dq² is 731 meV Å², the geometric mean of three principal values that run from 380 to 1200. That is an exchange stiffness A of 1.4 pJ/m. But the long waves depend too much on distant couplings for that to be given as a value. The higher magnons would be broadened by the electrons' spin flips. The model holds these small moments at a fixed size, so its magnons may be far off.", "The response is on a k-mesh of 540 points, with a smearing of 0.1 eV.", "A metal's distant couplings converge slowly. In our test on 142 metals of up to 16 atoms, by the force theorem, a k-mesh 1.5 times as fine, with the couplings faded out by 36 Å, changed the mean-field temperature by a median 1%. It changed those stiffnesses and magnon speeds that we would give as values by a median 3%, and one in ten by over 14%, and it reversed the order's stability against small turns in 9 of the metals.", "The remaining notes are on the crystal's structure and ground state.", "DFT often gives a metal weak moments that the real one lacks, so this one's may not be real."]}, "run_times": {"this_property": ["r²SCAN single point (10 atoms, 100 k-points, spin-polarised, light settings): 17 s on 4 vCPUs (AMD EPYC).", "r²SCAN single point with exchange couplings (10 atoms, 540 k-points, spin-polarised): 14 min on 16 vCPUs (Intel Xeon).", "UppASD, classical Heisenberg Monte Carlo temperature scan with the model's ground state and spin waves (2 spins and 572 couplings per cell, supercells of some thousands of spins): 4.9 min on 2 vCPUs (AMD EPYC).", "Together these used 4.0 vCPU-hours."]}}